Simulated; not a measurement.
{"title": "HF breaking the Sn–Si back bond of (*Si)₂(*SiH)SnF, on Si(100)-(2×1), with one H on each dimer atom", "sort": "cleavage of a back bond", "process": "chemical etching, by neutral molecules or atoms in a vacuum, with no ions, light or solvent", "equation": "(*Si)₂(*SiH)SnF + HF(g) → (*Si)(*SiH)SnF₂ + *SiH", "notation": "A star marks an atom that is bound to the rest of the solid, a dot a dangling bond, and (g) one molecule or atom in the gas.", "surface": "Si(100)-(2×1), with one H on each dimer atom. Sn took the place of the reacting Si atom. On the reacting Sn atom, F took the place of H.", "molecules": ["HF, hydrogen fluoride"], "series": [{"series": "A molecule breaks one of a surface atom's bonds (the etchant: HF; the surface: Si(100)-(2×1), with one H on each dimer atom; the site: 1; the bond: to *Si (a back bond); the atom's end groups: F; the atom's bonds to the solid: 3; the reacting element: Sn)", "what_changes": "the proton's relay", "here": "none"}, {"series": "A molecule breaks one of a surface atom's bonds (the etchant: HF; the proton's relay: none; the surface: Si(100)-(2×1), with one H on each dimer atom; the site: 1; the atom's end groups: F; the atom's bonds to the solid: 3; the reacting element: Sn; the kind of bond: one to the solid)", "what_changes": "the bond", "here": "to *Si (a back bond)"}, {"series": "A molecule breaks one of a surface atom's bonds (the etchant: HF; the proton's relay: none; the surface: Si(100)-(2×1), with one H on each dimer atom; the site: 1; the bond: to *Si (a back bond); the atom's end groups: F; the atom's bonds to the solid: 3)", "what_changes": "the reacting element", "here": "Sn"}], "method": {"slab": "The slab was cut from the bulk crystal, with 7 atomic layers and an H-capped back. The lowest 2 layers and their H are held. For this record DFT relaxed all but the 32 held atoms of the slab's 80 (SnSi₅₅H₂₃F), in a periodic cell of 10.87 by 10.87 Å at 90° (1.18 nm²) that is 25 Å high. The cell's sides and the held atoms' places were set beforehand, with our DFT code, another plane-wave PAW code.", "dft": "Plane-wave PAW DFT in VASP 6.6.1, with a cutoff of 500 eV, a 2×2 mesh of k-points shifted from Γ by 0.5 and 0.5 of a step, Gaussian smearing of 0.01 eV and a dipole correction. Each gas is one molecule in a box, at the same cutoff. The PAW datasets are VASP's F_GW_new, H_GW, Si and Sn_d, whose projectors are applied in real space on slabs. Structures were converged on r²SCAN+rVV10's own forces, to 0.03 eV/Å unless a doubt says otherwise, by our optimiser, in which a learned potential only chooses the next point. Each energy is then a single point from a fresh start, with its total moment held at a whole number. Where a closed shell on a slab had orbitals that polarise easily, or a narrow gap, a start with opposed moments was tried too, and a triplet if that won, if the gap was narrow or, in r²SCAN+rVV10, if one atom had filled and empty levels close together. A molecule with a small gap was tried at other total moments. Other methods began from r²SCAN+rVV10's moments, and on a slab kept an open shell's total. The lowest state is given, and that search can miss a lower one. The values in HSE06-D3(BJ), rev-vdW-DF2 and RPBE are such single points on r²SCAN+rVV10's structures, and not those methods' own minima or saddles. RPBE has no dispersion term, so can put a state that dispersion binds, as it does a large adsorbed molecule, far too high. Short launches in RPBE start each run, seed its spins, and print the charges of r²SCAN+rVV10's orbitals, which they then hold still. Their energies and forces, of which VASP can warn, aren't used. HSE06's exact exchange is on VASP's coarser grid (PRECFOCK = Fast), which by an estimate puts about 1% of such cases off by 0.02 to 0.05 eV, or over 10% of a small value.", "search": "Paths were searched with the potential PET-MAD (PET-MAD-S 1.6, learned from r²SCAN without spin), with D3(BJ) added. From 2 choices of reacting atoms it relaxed 96 poses with the bonds half made, tried to climb from 2 of them to saddles, and drove the bonds from 10 other starts, and found 8 paths, repeats included. 2 of the lowest paths were then tried in DFT. The record gives one that runs downhill from the gas if there is one, and otherwise the lowest, preferring those without side reactions. Each saddle has a negative curvature in DFT, and was followed down on both sides. A lower path, or another reaction altogether, may exist. Any barrier between the gas and the path's start wasn't searched for in DFT. Beside those counts, a second search from 22 new starts, with another learned potential, offered DFT one further path. The lowest product was also sought by a second search, from new starts.", "clusters": "A value “on a cluster” is the slab's in HSE06-D3(BJ), plus the named method's less HSE06-D3(BJ)'s on H16F2Si8Sn, which is cut from each structure around the reacting atoms, with H on its 12 cut bonds. A gas is its own cluster. Those runs are PySCF's, all-electron and scalar-relativistic (X2C), with density fitting and no counterpoise correction. The functionals are in x2c-TZVPPall with added diffuse functions, and the VV10 and rVV10 terms are evaluated on densities that were converged without them. Whatever the cluster leaves out, such as most of a molecule's binding by dispersion, stays the hybrid's. As a test of the cut, the change from r²SCAN+rVV10 to HSE06-D3(BJ) in the barrier differs by 0.01 eV between cluster and slab, or 1% of that value. In six steps of deposition, ωB97M-V's values on a cluster lay a mean 0.07 eV (6%) from its values on the whole slab in our DFT code, mostly binding more, and 0.19 eV (25%) for one adsorption.", "zero_point_terms": "They are harmonic, from the vibrations of 12 atoms at and around the reacting bonds, with all the others held. DFT's are from central differences of 0.03 Å, which soften the turning of an X–H, so that a free H₂'s or HF's reads up to about 200i cm⁻¹. "}, "known_errors": ["Where 17 saddles from the same search were set against experiments, mostly for small molecules on silicon and metals, r²SCAN+rVV10's energy from the gas was off by 0.38 eV on average (70% of their mean size), and too low in 16. Against seven measured activation energies of eliminations from silanes, halodisilanes and germanes in the gas, r²SCAN+rVV10 with zero-point terms was off by 0.18 eV on average (8%), and missed our mark on the changes between like reactions (0.28 eV off, or about 100% of their mean size). On those molecules ωB97M-V (7%) and CCSD(T) (5%) met our marks. The highest step of one atom's removal didn't predict the measured activation energies of eight whole etches of Si and SiO₂, and missed our mark. Three of those, all by halogens or their atoms, had a stage for which no path to a stable product was found, and the other five were off by 0.8 eV on average (about 80%). These checks, and any counts of repeated searches, are from calculations in our DFT code, another code. The quickest 26 of 28 steps that were searched afresh in both codes had the same sort of outcome, though in one a search found only a part of the path. Their r²SCAN+rVV10 barriers and other energies differed by a mean 0.018 eV (under 2%), and by at most 0.05 eV but for two reaction energies (0.13 and 0.28 eV), whose searches probably found different products. The other 2 weren't compared.", "In a random 44 steps with a whole barrier, a harder search from another seed moved that by a mean 0.04 eV (3%), and lowered no highest saddle by over 0.05 eV, but in two it found only a barrier 0.3 or 0.5 eV (5 or 48%) higher. Of eight with a partial or stray path, it lowered one by 1.05 eV (75% of those barriers' mean). Of 11 with no barrier, it gave a saddle in one. ", "Energies are electronic ones, extrapolated to no smearing, with no zero-point, thermal or entropy terms and no spin–orbit coupling. They hold for this slab and coverage, and the slab's size wasn't varied for this case."], "doubts": ["This is the flat monohydride, whereas a wafer that was last cleaned in HF is rougher and richer in H."], "reacting_bonds": {"mechanism_searched": "The reacting Sn atom gains F, and the Si atom from which it parts gains H.", "site_and_mechanism": "directly", "bonds_to_form": ["Sn49–F81", "Si48–H82"], "bonds_to_break": ["F81–H82", "Sn49–Si48"]}, "outcome": "One saddle was found on the path.", "values": [{"quantity": "barrier", "definition": "The energy of the saddle less that of the path's start.", "eV": {"r²SCAN+rVV10": 1.56, "HSE06-D3(BJ)": 1.75, "rev-vdW-DF2": 1.51, "RPBE": 1.51, "ωB97M-V on a cluster": 1.83}, "agreement": "The slab's 3 methods with dispersion span 0.24 eV, or 15% of r²SCAN+rVV10's value.", "zero_point_term_to_add_eV": {"r²SCAN+rVV10": -0.16}}, {"quantity": "saddle's energy from the gas", "definition": "The energy of the saddle less that of the reactants apart. It's negative where the saddle lies below the gas's level.", "eV": {"r²SCAN+rVV10": 0.92, "HSE06-D3(BJ)": 1.19, "rev-vdW-DF2": 0.92, "RPBE": 1.25, "ωB97M-V on a cluster": 1.26}, "agreement": "The slab's 3 methods with dispersion agree on the sign, and span 0.27 eV, or 29% of r²SCAN+rVV10's value. RPBE, without dispersion, has the same sign as r²SCAN+rVV10.", "zero_point_term_to_add_eV": {"r²SCAN+rVV10": -0.08}}, {"quantity": "reverse barrier", "definition": "The energy of the saddle less that of the path's end.", "eV": {"r²SCAN+rVV10": 1.03, "HSE06-D3(BJ)": 1.03, "rev-vdW-DF2": 0.96, "RPBE": 0.97, "ωB97M-V on a cluster": 1.23}, "agreement": "The slab's 3 methods with dispersion span 0.07 eV, or 7% of r²SCAN+rVV10's value.", "zero_point_term_to_add_eV": {"r²SCAN+rVV10": -0.08}}, {"quantity": "adsorption energy", "definition": "The energy of the path's start less that of the reactants apart. It's negative where the gas binds, before it reacts. Only places near the reacting sites were searched.", "eV": {"r²SCAN+rVV10": -0.64, "HSE06-D3(BJ)": -0.56, "rev-vdW-DF2": -0.59, "RPBE": -0.26, "ωB97M-V on a cluster": -0.58}, "agreement": "The slab's 3 methods with dispersion agree on the sign, and span 0.08 eV, or 12% of r²SCAN+rVV10's value. RPBE, without dispersion, has the same sign as r²SCAN+rVV10.", "zero_point_term_to_add_eV": {"r²SCAN+rVV10": 0.08}}, {"quantity": "reaction energy", "definition": "The energy of the path's end less that of the reactants apart. It's negative where the step releases energy. The product is the minimum in which this path ends, and may not be the lowest.", "eV": {"r²SCAN+rVV10": -0.11, "HSE06-D3(BJ)": 0.16, "rev-vdW-DF2": -0.04, "RPBE": 0.28, "ωB97M-V on a cluster": 0.03}, "agreement": "The slab's 3 methods with dispersion disagree on the sign, and span 0.27 eV, or 245% of r²SCAN+rVV10's value. RPBE, without dispersion, has the opposite sign to r²SCAN+rVV10.", "zero_point_term_to_add_eV": {"r²SCAN+rVV10": 0.0}}], "rate_constants": {"about": "log₁₀ of rates in s⁻¹ over one saddle at one site, by harmonic transition-state theory. Each takes its method's energies, and r²SCAN+rVV10's quantum vibrations of the atoms that the zero-point terms cover, with those under 50 cm⁻¹ raised to that. The spread is that of the methods with dispersion. It isn't the whole error, since tunnelling, other paths, anharmonic motion and the other atoms' entropy are left out. None is given where a barrier is too low for the theory, or from a molecule that the method binds by under 3kT. They haven't been checked against measurements, and aren't rates of growth or etching.", "tables": [{"of": "From the gas over the saddle. It's for a free site and an ideal gas at 1 Torr, and holds while adsorbed molecules mostly desorb again. None is given where they would mostly fill the site.", "rates": [{"celsius": 25, "log10_per_second": {"r²SCAN+rVV10": null, "HSE06-D3(BJ)": -15.5, "rev-vdW-DF2": -10.9, "RPBE": -16.6, "ωB97M-V on a cluster": -16.6}}, {"celsius": 250, "log10_per_second": {"r²SCAN+rVV10": -4.9, "HSE06-D3(BJ)": -7.5, "rev-vdW-DF2": -4.9, "RPBE": -8.1, "ωB97M-V on a cluster": -8.1}, "spread_in_decades": 3.2}, {"celsius": 600, "log10_per_second": {"r²SCAN+rVV10": -1.6, "HSE06-D3(BJ)": -3.1, "rev-vdW-DF2": -1.6, "RPBE": -3.5, "ωB97M-V on a cluster": -3.5}, "spread_in_decades": 1.9}]}, {"of": "From the path's start over the saddle. The molecule can desorb instead, so this doesn't rank gases by how readily they react.", "rates": [{"celsius": 25, "log10_per_second": {"r²SCAN+rVV10": -11.0, "HSE06-D3(BJ)": -14.2, "rev-vdW-DF2": -10.1, "RPBE": -10.1, "ωB97M-V on a cluster": -15.6}, "spread_in_decades": 5.5}, {"celsius": 250, "log10_per_second": {"r²SCAN+rVV10": -0.7, "HSE06-D3(BJ)": -2.5, "rev-vdW-DF2": -0.2, "RPBE": -0.2, "ωB97M-V on a cluster": -3.3}, "spread_in_decades": 3.1}, {"celsius": 600, "log10_per_second": {"r²SCAN+rVV10": 4.8, "HSE06-D3(BJ)": 3.8, "rev-vdW-DF2": 5.1, "RPBE": null, "ωB97M-V on a cluster": 3.3}, "spread_in_decades": 1.8}]}, {"of": "Backwards from the path's end over the saddle.", "rates": [{"celsius": 25, "log10_per_second": {"r²SCAN+rVV10": -3.5, "HSE06-D3(BJ)": -3.5, "rev-vdW-DF2": -2.3, "RPBE": -2.6, "ωB97M-V on a cluster": -6.9}, "spread_in_decades": 4.6}, {"celsius": 250, "log10_per_second": {"r²SCAN+rVV10": 3.5, "HSE06-D3(BJ)": 3.5, "rev-vdW-DF2": 4.2, "RPBE": 4.0, "ωB97M-V on a cluster": 1.6}, "spread_in_decades": 2.6}, {"celsius": 600, "log10_per_second": {"r²SCAN+rVV10": 7.3, "HSE06-D3(BJ)": 7.3, "rev-vdW-DF2": 7.7, "RPBE": 7.6, "ωB97M-V on a cluster": 6.1}, "spread_in_decades": 1.6}]}]}, "notes": ["A separate search over sites and conformers found no product of this equation alone that lies more than 0.05 eV below this path's."], "states": {"about": "All of these are r²SCAN+rVV10's, unless a key names another method. An atom's number is its place in the cell, and a bonded neighbour is any atom within about 1.3 times the sum of the covalent radii, which at a saddle can be a mere contact. Energies count from the surface before the step, with any arriving gas far away. An imaginary wavenumber is from DFT's curvature along a direction that the optimiser's model gave, so its size is roughly a lower limit. Stiff vibrations are the harmonic ones above 1300 cm⁻¹, of the atoms around the reacting bonds alone. A slab's gap and edges are those of the whole thin slab at its k-points, surface states and underside included, so they aren't the material's own. Those points omit Γ, so they can overstate even the slab's gap, and serve only to compare states. Where a molecule has no bound empty level, its LUMO is a state of its box. The dipole is the whole cell's, and is positive where its positive end is on top. Bader's charges are left out where their basins were doubtful, and on a slab with covalent bonds between like atoms, where their signs can mislead. Hirshfeld's are on another scale, and are usually several times smaller. ", "in_order": [{"state": "the surface before the step", "is": "a minimum", "lengths_Å": {"Sn49–Si48": 2.56}, "stiff_vibrations_per_cm": [2169, 2174], "bonded_neighbours_Å": {"Si48": "Si56 2.33, Si36 2.36, Si33 2.36, Sn49 2.56", "Sn49": "F80 1.95, Si41 2.56, Si48 2.56, Si52 2.63"}, "hirshfeld_charges_e": {"Si48": -0.02, "Sn49": 0.29}, "gap_eV": {"r²SCAN+rVV10": 1.62, "HSE06-D3(BJ)": 2.04}, "band_edges_from_the_vacuum_eV": {"r²SCAN+rVV10": {"highest_filled": -5.59, "lowest_empty": -3.97}, "HSE06-D3(BJ)": {"highest_filled": -5.84, "lowest_empty": -3.8}}, "dipole_e_Å": -0.26}, {"state": "the arriving gas", "is": "a molecule of HF", "lengths_Å": {"F81–H82": 0.92}, "stiff_vibrations_per_cm": [4055], "bonded_neighbours_Å": {"F81": "H82 0.92", "H82": "F81 0.92"}, "hirshfeld_charges_e": {"F81": -0.22, "H82": 0.22}, "homo_lumo_gap_eV": {"r²SCAN+rVV10": 9.72, "HSE06-D3(BJ)": 10.73}}, {"state": "the path's start", "is": "a minimum", "energy_eV": -0.64, "lengths_Å": {"Sn49–F81": 3.48, "Si48–H82": 3.35, "F81–H82": 0.96, "Sn49–Si48": 2.55}, "stiff_vibrations_per_cm": [2178, 2182, 3307], "bonded_neighbours_Å": {"Si48": "Si56 2.33, Si36 2.35, Si33 2.36, Sn49 2.55", "Sn49": "F80 2.01, Si48 2.55, Si41 2.55, Si52 2.62", "F81": "H82 0.96", "H82": "F81 0.96"}, "hirshfeld_charges_e": {"Si48": -0.02, "Sn49": 0.29, "F81": -0.21, "H82": 0.12}, "gap_eV": {"r²SCAN+rVV10": 1.63, "HSE06-D3(BJ)": 2.04}, "dipole_e_Å": -0.2}, {"state": "the saddle", "is": "a saddle", "energy_eV": 0.92, "lengths_Å": {"Sn49–F81": 2.15, "Si48–H82": 1.79, "F81–H82": 1.2, "Sn49–Si48": 3.0}, "angles_deg": {"H82–F81–Sn49": 75, "Si48–Sn49–F81": 68, "F81–H82–Si48": 170, "Sn49–Si48–H82": 46}, "imaginary_wavenumber_per_cm": 908, "stiff_vibrations_per_cm": [2166, 2182], "bonded_neighbours_Å": {"Si48": "H82 1.79, Si56 2.34, Si36 2.36, Si33 2.37, Sn49 3.00", "Sn49": "F80 1.96, F81 2.15, H82 2.17, Si41 2.56, Si52 2.61, Si48 3.00", "F81": "H82 1.20, Sn49 2.15", "H82": "F81 1.20, Si48 1.79, Sn49 2.17"}, "hirshfeld_charges_e": {"Si48": -0.03, "Sn49": 0.4, "F81": -0.18, "H82": 0.03}, "gap_eV": {"r²SCAN+rVV10": 1.55, "HSE06-D3(BJ)": 1.97}, "dipole_e_Å": -0.37}, {"state": "the path's end", "is": "a minimum", "energy_eV": -0.11, "lengths_Å": {"Sn49–F81": 1.94, "Si48–H82": 1.49, "F81–H82": 2.44, "Sn49–Si48": 3.52}, "stiff_vibrations_per_cm": [2172, 2175, 2187], "bonded_neighbours_Å": {"Si48": "H82 1.49, Si56 2.34, Si36 2.34, Si33 2.35", "Sn49": "F81 1.94, F80 1.96, Si52 2.60, Si41 2.62", "F81": "Sn49 1.94", "H82": "Si48 1.49"}, "hirshfeld_charges_e": {"Si48": 0.06, "Sn49": 0.46, "F81": -0.29, "H82": -0.09}, "gap_eV": {"r²SCAN+rVV10": 1.74, "HSE06-D3(BJ)": 2.18}, "dipole_e_Å": -0.48}]}, "structures": {"about": "Positions in Å of the reacting groups and the atoms that hold them, with the vacuum along +z. The minima and saddles are r²SCAN+rVV10's. The slab is periodic in its plane, so two bonded atoms may be printed a cell apart.", "the path's start": "Si33 -0.03 5.44 12.47; Si36 2.72 2.71 12.25; Si41 4.22 6.86 13.71; Si48 1.31 3.93 13.69; Sn49 3.25 4.89 15.02; Si52 5.11 3.04 15.01; Si56 0.47 2.17 14.95; F80 2.50 5.41 16.82; F81 0.07 5.52 16.30; H82 0.97 5.51 16.62", "the saddle": "Si33 -0.03 5.42 12.46; Si36 2.74 2.77 12.32; Si41 4.23 6.85 13.68; Si48 1.33 3.99 13.77; Sn49 3.65 5.02 15.37; Si52 5.18 2.93 15.01; Si56 0.45 2.15 14.92; F80 4.46 5.68 17.03; F81 1.78 5.30 16.40; H82 1.49 4.83 15.34", "the path's end": "Si33 -0.08 5.44 12.40; Si36 2.75 2.74 12.25; Si41 4.23 6.82 13.80; Si48 1.26 3.94 13.62; Sn49 3.89 5.04 15.69; Si52 5.22 2.91 15.02; Si56 0.48 2.20 14.96; F80 5.15 5.71 17.04; F81 2.35 4.97 16.87; H82 2.03 4.91 14.45"}, "run_times": ["search for the step's paths with the learned potential PET-MAD and D3(BJ) (82 atoms): 2,765 s on 16 vCPUs (AMD EPYC).", "starts for a second search with the learned potential PET-MAD and D3(BJ) (82 atoms): 190 s on 8 vCPUs (AMD EPYC).", "searches for saddles and their ends with a learned potential, and not DFT (82 atoms): 22 s on one shared H100.", "single points on a second search's paths with the learned potential PET-MAD and D3(BJ) (82 atoms): 33 s on 4 vCPUs (Intel Xeon).", "search for the lowest product with the learned potential PET-MAD and D3(BJ) (82 atoms): 167 s on 16 vCPUs (AMD EPYC).", "first guesses at the step's saddles with the learned potential PET-MAD and D3(BJ) (82 atoms): 377 s on 16 vCPUs (AMD EPYC).", "relaxations with a learned potential, and not DFT (82 atoms): 18 s on one shared H100.", "checks of the proposed structures with the learned potential PET-MAD and D3(BJ) (82 atoms): 21 s on 8 vCPUs (AMD EPYC).", "single points of a molecule or a capped cluster in HSE06-D3(BJ), ωB97M-V, r²SCAN+rVV10, in a triple-zeta basis, in PySCF, 4 runs (25 to 27 atoms): 275 to 436 s each on 16 vCPUs (AMD EPYC).", "single points of a molecule or a capped cluster in HSE06-D3(BJ), ωB97M-V, r²SCAN+rVV10, in a triple-zeta basis, in PySCF (2 atoms): 10 s on 8 vCPUs (AMD EPYC)."]}